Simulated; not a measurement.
{"formula": "BaCl2·H2O", "space_group": "Pnma", "property": "point defect", "of": {"defect": "Cl vacancy", "site": ["Cl", "4c", 0.3967, 0.25, 0.377]}, "method": {"name": "HSE06 supercell at one k-point, with the atoms held where r²SCAN left them after a search in PBEsol, and corrected for its size", "program": "VASP 6.6.1, with our DFT code for the band gap and the permittivities, and pydefect 0.10.1 for the correction", "known_error": "Seven anion vacancies' levels were 0.5 eV from measured ones on average."}, "notes": ["Only the nearest neighbours are listed, so longer bonds may be left out.", "The remaining notes are on the crystal's structure and ground state.", "The gap in r²SCAN is typically 20 to 30% too narrow, by our tests."], "caution": "Some of these results are doubtful; see the notes after them.", "structure": {"cell": {"a": 11, "b": 4.515, "c": 9.124}, "sites": [["Ba", "4c", 0.1916, 0.25, 0.1013], ["O", "4c", 0.1535, 0.25, 0.5912], ["H", "4c", 0.0824, 0.25, 0.6551], ["H", "4c", 0.1185, 0.25, 0.494], ["Cl", "4c", 0.3783, 0.25, 0.8297], ["Cl", "4c", 0.3967, 0.25, 0.377]], "relaxed_in": "r²SCAN", "starting_structure": "a calculated one from the Materials Project"}, "values": {"host_band_gap_eV": 6.62, "stable_charges": [1, 0, -1], "transition_levels": [{"charges": "+1/0", "above_valence_band_eV": 5.33, "below_conduction_band_eV": 1.29}, {"charges": "0/-1", "above_valence_band_eV": 5.97, "below_conduction_band_eV": 0.65}]}, "ground_state": {"method": "r²SCAN", "program": "our DFT code", "energy_above_hull_meV_per_atom": 1, "magnetic_order": "none"}, "notes_on_the_results": {"notes": ["Charges from +1 to −1 were calculated, in a supercell of 72 atoms whose images lie 10.2 Å apart. There, at one mean-value k-point, away from Γ, VASP relaxed eight defect structures with PBEsol, and then, with r²SCAN, the best at each charge that the defect held. A relaxation stops, often at its first step in the second functional, once it is predicted to gain under 4 meV more in the first or 8 meV in the second, and that gain is counted. One that runs out of steps may have up to 50 meV left. The size correction (after Kumagai and Oba) uses a static permittivity of 7.0 to 11.5 by axis. Of two sites it is on the one that is lowest at a charge of +1, by 0.07 eV in PBEsol. Its other charges were started only there, and on another site its levels may differ.", "VASP then ran HSE06 on three of the defect's structures and on the perfect cell, with the atoms held. Those are the states that were stable in r²SCAN or might become so, and the hybrid hasn't tested any other charge. The valence-band top is the perfect cell's highest level, moved by r²SCAN's step from its k-point to the true top, and the gap of 6.6 eV is HSE06's by our DFT code.", "As the Fermi level rises through the gap, the defect's charge goes from +1 to 0, then −1. (+1/0) lies 5.33 eV above the valence-band top and 1.29 eV below the conduction-band bottom. (0/−1) lies 5.97 eV above the valence-band top and 0.65 eV below the conduction-band bottom.", "Counting from the valence-band top, the study from r²SCAN's energies, in the same gap, has (+1/0) at 5.19 eV; (0/−1) at 5.94 eV.", "At a charge of +1, its 3 nearest H (at first 3.04 to 3.24 Å away) move by under 0.05 Å on average, its 4 nearest Ba (at first 3.20 to 3.38 Å away) move by 0.1 to 0.4 Å outwards, and its 3 nearest O (at first 3.31 to 3.49 Å away) move about 0.05 Å inwards. At a charge of 0, with one unpaired electron and 75% of the atoms' spin on four Ba, its 3 nearest H (at first 3.04 to 3.24 Å away) move by under 0.05 Å on average, its 4 nearest Ba (at first 3.20 to 3.38 Å away) move about 0.05 Å outwards, and its 3 nearest O (at first 3.31 to 3.49 Å away) move by under 0.05 Å on average. At a charge of −1, one H atom nearby moves 1.2 Å towards the site, and then has 1 O at 1.01 Å, while 3 other H atoms move 1.0 to 1.1 Å towards the site.", "In the study in r²SCAN, the last electron at a charge of −1 is bound hardly more deeply, if at all, than one that traps itself in the perfect crystal, which gains 0.91 eV with its self-interaction avoided. So it may belong or pass to the host, and that charge may not be stable. HSE06 often makes so wide a gap too narrow, by a few tenths of an eV or, in the widest, by over 2 eV, so levels may lie further from one edge or both than is given, and one just inside the true gap may be missed."]}, "run_times": {"this_property": ["Our DFT code, r²SCAN single point (24 atoms, 24 k-points): 13 s on 4 vCPUs (AMD EPYC).", "Our DFT code, HSE06 single point with band energies (24 atoms, 12 k-points, bands at 2 k-points): 88 s on 16 vCPUs (AMD EPYC).", "Our DFT code, r²SCAN single point with band energies (24 atoms, 48 k-points, bands at 4 k-points): 22 s on 4 vCPUs (AMD EPYC).", "Our DFT code, r²SCAN DFPT Γ-point phonons, permittivity and Born charges with their ground state (24 atoms, 24 k-points, further k-points of its own for the field's response): 49 s on 16 vCPUs (AMD EPYC).", "pydefect, finite-size charge corrections, 9 runs: 2 to 3 s each on 4 vCPUs (AMD EPYC), summing to 19 s.", "Its runs, timed or not, include those on the perfect crystal, and the semilocal search for the defect's structures."]}}